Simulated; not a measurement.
{"formula": "CoMn2O6", "space_group": "C2/m", "property": "magnetic ordering temperature, exchange couplings and magnons", "method": {"name": "r²SCAN+U+rVV10 (U = 2.3 eV on Co and 1.7 eV on Mn) fit to collinear orders' energies, with a classical Monte Carlo", "program": "The DFT code and UppASD 6.0.2", "known_error": "On oxides and fluorides with a U it was mostly too low, and came within a quarter of the measured ordering temperature for 7 of 9 in our first test but only 1 of 11 in a second, where it gave 0.1 to 2 times the measured one, and it was far too high for a ferromagnetic iodide."}, "notes": ["These values belong to the calculated collinear order, which may well not be the real one, and another order would have others.", "The couplings are from the energies of collinear orders, with the relaxed crystal held. 49 runs were made, in cells of up to 27 atoms. The k-meshes have 112 to 375 points.", "The model leaves out anisotropy, which can hold a collinear order against a small gain.", "The Curie–Weiss temperature is much rougher than an ordering temperature, and can have the wrong sign where couplings compete.", "A coupling's neighbours are the number of such pairs that an atom of its first site has, on average.", "With a U the couplings and magnons may still be too strong. Classical spins order too low, which can hide that in the temperature.", "The remaining notes are on the crystal's structure and ground state.", "In our tests on oxides, the gap in r²SCAN with a U missed measured ones by 0.5 eV on average, and was about as often too wide as too narrow.", "r²SCAN+U+rVV10 can choose the wrong magnetic order, or give one to a crystal that really has none."], "caution": "Some of these results are doubtful; see the notes after them.", "structure": {"cell": {"a": 10.08, "b": 2.85, "c": 6.614, "beta": 102.86}, "sites": [["Co", "2a", 0, 0, 0], ["Mn", "4i", 0.3341, 0, 0.6686], ["O", "4i", 0.0381, 0, 0.2905], ["O", "4i", 0.294, 0, 0.3728], ["O", "4i", 0.3746, 0, 0.9621]], "relaxed_in": "r²SCAN+U+rVV10 (U = 2.3 eV on Co and 1.7 eV on Mn)", "starting_structure": "a calculated one from the Alexandria database"}, "values": {"curie_temperature_K": null, "mean_field_temperature_K": null, "curie_weiss_temperature_K": 96, "model_keeps_the_order": false, "magnon_bandwidth_meV": null, "mean_spins_with_what_they_induce_μB": {"Co": 1.0, "Mn": 3.0}, "chief_couplings": [{"pair": "Co–Mn", "distance_Å": 2.83, "neighbours": 4, "J_meV": 3.31}, {"pair": "Co–Mn", "distance_Å": 4.41, "neighbours": 2, "J_meV": -0.36}, {"pair": "Co–Mn", "distance_Å": 5.26, "neighbours": 4, "J_meV": -0.06}, {"pair": "Co–Mn", "distance_Å": 5.69, "neighbours": 4, "J_meV": -0.26}, {"pair": "Co–Mn", "distance_Å": 6.58, "neighbours": 2, "J_meV": 0.09}, {"pair": "Co–Mn", "distance_Å": 6.63, "neighbours": 4, "J_meV": 0.06}, {"pair": "Co–Mn", "distance_Å": 7.21, "neighbours": 4, "J_meV": 0.14}, {"pair": "Co–Co", "distance_Å": 2.85, "neighbours": 2, "J_meV": -5.99}, {"pair": "Co–Co", "distance_Å": 6.61, "neighbours": 2, "J_meV": 0.16}, {"pair": "Mn–Mn", "distance_Å": 2.86, "neighbours": 2, "J_meV": 6.8}, {"pair": "Mn–Mn", "distance_Å": 2.86, "neighbours": 2, "J_meV": 6.44}, {"pair": "Mn–Mn", "distance_Å": 4.41, "neighbours": 1, "J_meV": 0.18}, {"pair": "Mn–Mn", "distance_Å": 4.89, "neighbours": 1, "J_meV": 0.42}, {"pair": "Mn–Mn", "distance_Å": 4.94, "neighbours": 2, "J_meV": 0.4}, {"pair": "Mn–Mn", "distance_Å": 5.24, "neighbours": 4, "J_meV": 0.21}, {"pair": "Mn–Mn", "distance_Å": 5.24, "neighbours": 2, "J_meV": 0.12}, {"pair": "Mn–Mn", "distance_Å": 5.25, "neighbours": 2, "J_meV": 0.16}, {"pair": "Mn–Mn", "distance_Å": 5.66, "neighbours": 2, "J_meV": -1.54}, {"pair": "Mn–Mn", "distance_Å": 5.7, "neighbours": 2, "J_meV": -1.59}, {"pair": "Mn–Mn", "distance_Å": 7.21, "neighbours": 2, "J_meV": -0.12}]}, "ground_state": {"method": "r²SCAN+U+rVV10", "program": "dft", "energy_above_hull_meV_per_atom": 122, "magnetic_order": "ferromagnetic"}, "notes_on_the_results": {"notes": ["They are fitted to E = −Σ J e·e over pairs of unit vectors, so a positive J favours parallel spins. There are 34 couplings, out to 7.2 Å, which take in those of longer bonds. Of the couplings, 14 are too small to tell from none, and taken as none. The fit misses the energies by 0.07 meV per spin, where those energies span 19 meV per spin.", "All of one atom's couplings add up to: Co +0.58, Mn +28.9 meV.", "Cooled in UppASD, the model ends in a spiral or canted state, 1.5 meV per spin below this order. That gain is 13.2% of the cooled state's energy. In that state the Co–Mn pairs at 2.83 Å that are parallel in this order have a mean cosine of 0.00, and the Co–Co pairs at 2.85 Å that are parallel in this order have a mean cosine of −0.97.", "In a classical Monte Carlo (UppASD) the cooled state orders at 43 K, against 107 K in mean field. Since that state isn't the collinear order that was calculated, neither of its temperatures is given as a value. In one direction its order has next to no stiffness, since its layers or chains are hardly coupled or since couplings cancel, and a lone layer or chain of such spins never quite orders. So the Monte Carlo's figure is only an estimate: the temperature at which the order spreads across the finite sample that was simulated, or across one of its layers. Whether and where the real crystal orders would depend on its anisotropy and on quantum fluctuations, which are left out.", "With the same couplings, quantum spins that all had one S would have mean-field and Curie–Weiss temperatures (S + 1)/S times as large as these classical ones. But the model's moments differ in size, and if the real spins do too, no such factor holds."]}, "run_times": {"this_property": ["r²SCAN+U+rVV10 single point, 49 runs (spin-polarised): from 16 s (9 atoms, 375 k-points) to 6.3 min (27 atoms, 5×5×5 k-mesh) on 16 vCPUs (Intel Xeon), summing to 73 min.", "UppASD, classical Heisenberg Monte Carlo temperature scan with the model's ground state (3 spins and 48 couplings per cell, supercells of some thousands of spins): 32 s on 16 vCPUs (AMD EPYC).", "Together these used 20 vCPU-hours."]}}